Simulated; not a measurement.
{"formula": "CuAu", "space_group": "Imma", "property": "optical response and colour of a metal", "method": {"name": "r²SCAN", "program": "dft", "known_error": "In our tests on 21 metals, its reflectance near 633 nm missed the measured one by 4 percentage points in the median, but by 19 to 28 in copper, TiN and AuAl₂, and in an earlier test by 38 in VN."}, "notes": ["The spectrum is that of independent particles, without local fields or spin–orbit coupling. The free electrons' damping isn't calculated, but taken as 0.1 eV. The transitions between bands are smeared by 0.1 eV, and their lifetimes, which would smooth peaks and dips, are left out.", "A reflectance is a flat surface's at normal incidence, and the colour is that of its mirror reflection in daylight. They and ε are means over polarisations. The film is free-standing and has that mean ε, and the sunlight is AM1.5G. The sphere is far smaller than the wavelength, and a value for a range is a mean over photon energy.", "r²SCAN puts the filled d bands of Cu and Au too high, so any transitions from them begin too low, in a true metal by some tenths of an eV.", "The lowest plasmon is taken as the first energy at which ε₁ rises through zero with an ε₂ under 2, or under 5 if that zero is sharp."], "structure": {"cell": {"a": 3.62, "b": 4, "c": 40.198}, "sites": [["Cu", "4e", 0, 0.25, 0.0249], ["Cu", "4e", 0, 0.25, 0.1247], ["Cu", "4e", 0, 0.25, 0.2266], ["Cu", "4e", 0, 0.25, 0.8252], ["Cu", "4e", 0, 0.25, 0.9251], ["Au", "4e", 0, 0.25, 0.3255], ["Au", "4e", 0, 0.25, 0.4253], ["Au", "4e", 0, 0.25, 0.5249], ["Au", "4e", 0, 0.25, 0.6246], ["Au", "4e", 0, 0.25, 0.7237]], "relaxed_in": "r²SCAN", "starting_structure": "a calculated one from the Materials Project"}, "values": {"unscreened_plasma_energy_of_free_electrons_eV": 7.53, "least_unscreened_plasma_energy_over_polarisations_eV": 7.43, "polarisation_of_plasmon_and_onset": "none, as they are those of the mean ε", "lowest_plasmon_eV": null, "interband_onset_eV": null, "reflectance_percent": {"450 nm": 52, "550 nm": 63, "633 nm": 70, "650 nm": 73}, "permittivity_at_633_nm": {"ε1": -9.8, "ε2": 7.9}, "interband_ε2": {"0.5 eV": 107, "0.75 eV": 33, "1 eV": 11, "1.25 eV": 4.2, "1.5 eV": 2.5, "2 eV": 7.4, "3 eV": 7.0, "5 eV": 4.8}, "plasmonic_quality_−ε1/ε2_at_633_nm": 1.2, "colour_CIELAB": {"L*": 84, "a*": 1, "b*": 11, "C*": 11}, "sunlight_absorbed_by_an_opaque_piece_percent": 22, "daylight_through_a_10_nm_film_percent": 41, "width_of_hyperbolic_range_eV": 0.0, "absorption_of_a_small_sphere_in_water_um2_per_um3": {"400 to 700 nm": 30, "700 to 1350 nm": 1.5}, "mean_interband_ε2_from_800_to_2500_nm": 24}, "ground_state": {"method": "r²SCAN", "program": "dft", "energy_above_hull_meV_per_atom": 0, "magnetic_order": "none"}, "notes_on_the_results": {"notes": ["The free electrons' plasma energy is 7.53 eV (7.6 along a, 7.5 along b and 7.4 along c). The mean ε₁ first rises through zero at 6.22 eV, but with an ε₂ of 4.1 that is too damped to count as a plasmon. With such a loss a zero counts only if its width is under a fifth of its energy, and this one's width is more than that energy. The mean ε has no plasmon up to 20 eV.", "Up to 8 eV, the mean ε₂ of the transitions between bands has a local peak of 8.0 at 3.4 eV. It is already over 1 at 0.3 eV, the lowest energy that is looked at, so no onset is given.", "At 633 nm, depending on the polarisation, it reflects 68% along a, 71% along b and 72% along c, a contrast of 4 points.", "The absorption of a small sphere of it in water has no strong, clear peak between 0.5 and 5 eV, but rises to 85 μm² per μm³ by 5 eV. The sphere's plasmon needs ε₁ near −3.5 and a small ε₂.", "From 5.60 eV to 7.25 eV, ε₁ is negative for one polarisation and positive for another, and that is the widest of several such stretches. But to count as hyperbolic it has to be larger in size than ε₂ in both, and no such range is 0.05 eV wide. Within that stretch it comes nearest at 5.96 eV, where ε is 0.41 + 4.2i along a, −0.29 + 4.2i along b and −0.42 + 4.2i along c."]}, "run_times": {"this_property": ["r²SCAN single point with independent-particle optics (20 atoms, 240 k-points, 89 empty bands): 87 min on 16 vCPUs (AMD EPYC)."]}}